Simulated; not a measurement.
{"formula": "C12H14CaN8", "space_group": "P2_1/c", "property": "refractive index and optical absorption", "method": {"name": "r²SCAN+rVV10 by independent particles, moved to HSE06's gap, without excitons, local fields, phonons or spin–orbit coupling", "program": "dft", "known_error": "In our tests on 54 crystals with direct gaps over 1.2 eV, it missed the refractive index measured below the gap by 3% on average, while Abbe numbers were about a quarter too high, and absorption near the edge was often only half the measured."}, "notes": ["Local fields would lower the index and the absorption most for light polarised perpendicular to its layers. In our tests on four layered semiconductors, that index less the one within the layers was 0.2 to 0.6 too high, so a large birefringence may be half the real one, and a small one many times too small or of the wrong sign.", "The remaining notes are on the crystal's structure and ground state.", "The gap in r²SCAN+rVV10 is typically 20 to 30% too narrow, by our tests."], "values": {"refractive_index_at_long_wavelengths": 1.69, "electronic_permittivity": 2.87, "refractive_index_at_589_nm": 1.72, "refractive_index_at_589_nm_by_polarisation": {"perpendicular to the bc plane": 1.68, "along c": 1.74, "along b": 1.75}, "birefringence_at_long_wavelengths": 0.066, "birefringence_at_589_nm": 0.072, "abbe_number": 35, "onset_of_direct_absorption_at_1_per_μm_eV": 5.41, "onset_above_band_gap_eV": 0.2, "onset_of_direct_absorption_at_10_per_μm_eV": 5.96, "direct_absorption_at_589_nm_per_μm": 0, "efficiency_of_an_ideal_solar_cell_0.5_μm_thick_by_direct_absorption_percent": 0.0}, "structure": {"cell": {"a": 8.862, "b": 8.554, "c": 10.191, "beta": 114.61}, "sites": [["Ca", "2a", 0, 0, 0], ["C", "4e", 0.0912, 0.2216, 0.7619], ["C", "4e", 0.1972, 0.0658, 0.3729], ["C", "4e", 0.2081, 0.1784, 0.4734], ["C", "4e", 0.2797, 0.6949, 0.1713], ["C", "4e", 0.3627, 0.6623, 0.5402], ["C", "4e", 0.4308, 0.6371, 0.1881], ["N", "4e", 0.1222, 0.1301, 0.2374], ["N", "4e", 0.14, 0.1849, 0.9019], ["N", "4e", 0.2387, 0.6791, 0.5791], ["N", "4e", 0.4815, 0.7297, 0.1044], ["H", "4e", 0.032, 0.1384, 0.6758], ["H", "4e", 0.1968, 0.654, 0.2171], ["H", "4e", 0.2385, 0.5544, 0.889], ["H", "4e", 0.2581, 0.1704, 0.5895], ["H", "4e", 0.3696, 0.574, 0.4674], ["H", "4e", 0.4154, 0.2101, 0.4143], ["H", "4e", 0.5057, 0.5407, 0.249]], "relaxed_in": "r²SCAN+rVV10", "starting_structure": "a measured one from the Crystallography Open Database"}, "ground_state": {"method": "r²SCAN+rVV10", "program": "dft", "energy_above_hull_meV_per_atom": 163, "magnetic_order": "none"}, "notes_on_the_results": {"notes": ["Every transition is moved up by 0.88 eV, which makes the least direct gap 5.27 eV, as in HSE06. The band gap in HSE06 is 5.21 eV, and without phonons nothing is absorbed between the two.", "The transition across r²SCAN+rVV10's least direct gap, at Γ, is forbidden or nearly so: its Kane energy 2|p|²/m is under 0.01 eV. The first transition at that point whose mean Kane energy is 1 eV or more lies 0.71 eV higher.", "Some polarisation reaches 1 per μm at 5.38 eV, and at 5.48 eV all of them do, a spread of 0.10 eV. The first polarisation lies nearly perpendicular to the bc plane and the last at 14° from c, 85° apart.", "Up to 12 eV, the mean ε₂, smoothed, has peaks of 3.5 at 6.3 eV, 3.7 at 6.9 eV and 4.2 at 7.9 eV.", "The onsets share the error of HSE06's gap. In our tests on crystals other than halides to which it gave 4 to 6 eV, HSE06 missed 14 measured band gaps by 0.4 eV on average, nearly always too narrow, and 28 edges of absorption by as much, either way."]}, "run_times": {"this_property": ["HSE06 single point with band energies (70 atoms, 12 k-points, bands at 7 k-points): 50 s on 32 vCPUs (AMD EPYC).", "r²SCAN+rVV10 single point with independent-particle optics, 2 runs (70 atoms, 30 k-points): 41 s (1 k-point for the optics, 116 empty bands) and 12 min (180 empty bands) on 16 vCPUs (AMD EPYC).", "Together these used 3.9 vCPU-hours."]}}